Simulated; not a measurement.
{"formula": "BaSr2In2", "space_group": "P4/mbm", "property": "plasma frequency and Fermi velocity", "method": {"name": "r²SCAN", "program": "The DFT code and BoltzTraP2 26.3.1", "known_error": "In our tests on 28 metals, its plasma frequencies missed the measured ones by 13% in the median and were mostly too high, most of all in the magnets Fe and FeSn, at 1.7 and 2.6 times the measured."}, "notes": ["BoltzTraP2 interpolated the bands from 360 irreducible k-points. The sums over the Fermi surface are at 300 K, without spin–orbit coupling. The plasma frequency is Drude's, unscreened. All electrons are taken to have one mean free path λ, which isn't calculated. Correlations that make electrons heavier are left out."], "structure": {"cell": {"a": 9.239, "c": 4.693}, "sites": [["Ba", "2a", 0, 0, 0], ["Sr", "4h", 0.1717, 0.6717, 0.5], ["In", "4g", 0.3834, 0.8834, 0]], "relaxed_in": "r²SCAN", "starting_structure": "a calculated one from the Alexandria database"}, "values": {"plasma_frequency_eV": 2.73, "rms_fermi_velocity_1e5_m_per_s": 3.89, "resistivity_times_mean_free_path_1e-16_ohm_m2": 27.9, "lowest_plasma_frequency_eV": 2.16, "highest_plasma_frequency_eV": 3.61, "resistivity_times_mean_free_path_along_best_axis_1e-16_ohm_m2": 17.6, "resistivity_times_mean_free_path_along_worst_axis_1e-16_ohm_m2": 39.3}, "ground_state": {"method": "r²SCAN", "program": "dft", "energy_above_hull_meV_per_atom": 63, "magnetic_order": "none"}, "notes_on_the_results": {"notes": ["The plasma frequency is 2.16 eV in the ab plane and 3.61 along c, with a root mean square of 2.73. On their own k-mesh, these sums have 0.76 states per eV and atom at the Fermi level.", "The resistivity times λ is 39.3 × 10⁻¹⁶ Ω m² in the ab plane and 17.6 along c, with a harmonic mean of 27.9."]}, "run_times": {"this_property": ["r²SCAN single point with band energies (10 atoms, 108 k-points, bands at 30 k-points): 23 s on 4 vCPUs (AMD EPYC).", "r²SCAN single point with band energies, 6 runs (10 atoms, 108 k-points): from 12 s (bands at 150 k-points) to 34 s (bands at 320 k-points) on 16 vCPUs (AMD EPYC), summing to 2.3 min.", "BoltzTraP2, band interpolation and Boltzmann transport, 4 runs (10 atoms, 8 bands): from 2 s (30 irreducible k-points) to 4 s (360 irreducible k-points) on 4 vCPUs (Intel Xeon), summing to 10 s.", "Together these used 39 vCPU-minutes."]}}